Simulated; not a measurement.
{"formula": "KNaTeO3·3H2O", "space_group": "P31c", "property": "Raman spectrum", "method": {"name": "harmonic modes at Γ, from force constants, Born charges and Raman tensors by perturbation theory in r²SCAN, with Placzek's formula for a powder's areas at 532 nm and 300 K, off resonance", "program": "The DFT code, with our own scripts for the modes, their symmetries and their areas", "known_error": "In our tests on 40 insulators, half of 110 measured Raman lines were met within 1.4%, and nine in ten within 7%; the line of largest area was the one that is measured strongest in 8 of 10 crystals (whose spectra we took from memory), and no efficiency was set against a measured one."}, "notes": ["Strongest means of largest area. Widths aren't calculated, and a narrow line may stand taller.", "Only a few kinds of bond are examined in naming a mode's motion, so it may also stretch others.", "The values leave out spin–orbit coupling.", "The remaining notes are on the crystal's structure and ground state.", "The gap in r²SCAN is typically 20 to 30% too narrow, by our tests."], "caution": "Some of these results are doubtful; see the notes after them.", "values": {"lines_allowed_by_symmetry": 43, "strongest_line_cm-1": 758, "strongest_line_percent_of_area": 17, "strongest_line_efficiency_1e-9_per_cm_per_sr": 84, "total_efficiency_1e-9_per_cm_per_sr": 500, "lines": [{"frequency_cm-1": 58, "symmetry": "E", "area_percent_of_strongest": "<1", "kinetic_energy_and_motion": "Te 70%, O 24%; shifts TeO₃ groups"}, {"frequency_cm-1": 86, "symmetry": "E", "area_percent_of_strongest": 2, "kinetic_energy_and_motion": "K 53%, O 35%"}, {"frequency_cm-1": 93, "symmetry": "A1", "area_percent_of_strongest": 2, "kinetic_energy_and_motion": "O 90%"}, {"frequency_cm-1": 104, "symmetry": "E", "area_percent_of_strongest": 1, "kinetic_energy_and_motion": "K 54%, O 34%"}, {"frequency_cm-1": 110, "symmetry": "A1", "area_percent_of_strongest": 2, "kinetic_energy_and_motion": "K 70%, Te 16%"}, {"frequency_cm-1": 124, "symmetry": "E", "area_percent_of_strongest": 12, "kinetic_energy_and_motion": "O 62%, K 30%"}, {"frequency_cm-1": 134, "symmetry": "E", "area_percent_of_strongest": 1, "kinetic_energy_and_motion": "O 52%, Na 22%"}, {"frequency_cm-1": 141, "symmetry": "E", "area_percent_of_strongest": "<1", "kinetic_energy_and_motion": "O 71%"}, {"frequency_cm-1": 158, "symmetry": "A1", "area_percent_of_strongest": 3, "kinetic_energy_and_motion": "Na 74%"}, {"frequency_cm-1": 159, "symmetry": "E", "area_percent_of_strongest": 2, "kinetic_energy_and_motion": "O 65%, K 28%"}, {"frequency_cm-1": 174, "symmetry": "E", "area_percent_of_strongest": 2, "kinetic_energy_and_motion": "O 57%, Na 39%; shifts H₂O groups"}, {"frequency_cm-1": 190, "symmetry": "E", "area_percent_of_strongest": 5, "kinetic_energy_and_motion": "O 56%, Na 43%"}, {"frequency_cm-1": 202, "symmetry": "A1", "area_percent_of_strongest": 2, "kinetic_energy_and_motion": "O 91%; shifts H₂O groups"}, {"frequency_cm-1": 207, "symmetry": "E", "area_percent_of_strongest": 1, "kinetic_energy_and_motion": "O 86%; shifts H₂O groups"}, {"frequency_cm-1": 211, "symmetry": "A1", "area_percent_of_strongest": 2, "kinetic_energy_and_motion": "O 89%; shifts H₂O groups"}, {"frequency_cm-1": 224, "symmetry": "E", "area_percent_of_strongest": "<1", "kinetic_energy_and_motion": "O 57%, Na 27%; shifts H₂O groups"}, {"frequency_cm-1": 257, "symmetry": "E", "area_percent_of_strongest": 8, "kinetic_energy_and_motion": "O 78%, Na 16%"}, {"frequency_cm-1": 266, "symmetry": "E", "area_percent_of_strongest": 3, "kinetic_energy_and_motion": "O 87%"}, {"frequency_cm-1": 300, "symmetry": "A1", "area_percent_of_strongest": 9, "kinetic_energy_and_motion": "O 65%, Na 17%; shifts H₂O groups"}, {"frequency_cm-1": 323, "symmetry": "E", "area_percent_of_strongest": 33, "kinetic_energy_and_motion": "O 90%; bends TeO₃ groups"}, {"frequency_cm-1": 326, "symmetry": "E", "area_percent_of_strongest": 11, "kinetic_energy_and_motion": "O 90%; bends TeO₃ groups"}, {"frequency_cm-1": 344, "symmetry": "A1", "area_percent_of_strongest": 1, "kinetic_energy_and_motion": "O 92%; bends TeO₃ groups"}, {"frequency_cm-1": 606, "symmetry": "A1", "area_percent_of_strongest": 5, "kinetic_energy_and_motion": "H 97%; turns H₂O groups"}, {"frequency_cm-1": 632, "symmetry": "E", "area_percent_of_strongest": 3, "kinetic_energy_and_motion": "H 56%, O 38%; turns H₂O groups"}, {"frequency_cm-1": 648, "symmetry": "E", "area_percent_of_strongest": 62, "kinetic_energy_and_motion": "H 59%, O 34%; turns H₂O groups"}, {"frequency_cm-1": 698, "symmetry": "E", "area_percent_of_strongest": 14, "kinetic_energy_and_motion": "O 49%, H 45%"}, {"frequency_cm-1": 714, "symmetry": "A1", "area_percent_of_strongest": 11, "kinetic_energy_and_motion": "H 92%; turns H₂O groups"}, {"frequency_cm-1": 715, "symmetry": "E", "area_percent_of_strongest": 12, "kinetic_energy_and_motion": "H 48%, O 46%"}, {"frequency_cm-1": 758, "symmetry": "A1", "area_percent_of_strongest": 100, "kinetic_energy_and_motion": "O 85%; stretches Te–O symmetrically"}, {"frequency_cm-1": 780, "symmetry": "E", "area_percent_of_strongest": 7, "kinetic_energy_and_motion": "H 90%; turns H₂O groups"}, {"frequency_cm-1": 782, "symmetry": "E", "area_percent_of_strongest": 3, "kinetic_energy_and_motion": "H 91%; turns H₂O groups"}, {"frequency_cm-1": 900, "symmetry": "E", "area_percent_of_strongest": "<1", "kinetic_energy_and_motion": "H 98%; turns H₂O groups"}, {"frequency_cm-1": 903, "symmetry": "E", "area_percent_of_strongest": 1, "kinetic_energy_and_motion": "H 98%; turns H₂O groups"}, {"frequency_cm-1": 970, "symmetry": "A1", "area_percent_of_strongest": "<1", "kinetic_energy_and_motion": "H 96%; turns H₂O groups"}, {"frequency_cm-1": 1675, "symmetry": "E", "area_percent_of_strongest": "<1", "kinetic_energy_and_motion": "H 93%; bends H₂O groups"}, {"frequency_cm-1": 1676, "symmetry": "E", "area_percent_of_strongest": 4, "kinetic_energy_and_motion": "H 93%; bends H₂O groups"}, {"frequency_cm-1": 1712, "symmetry": "A1", "area_percent_of_strongest": 5, "kinetic_energy_and_motion": "H 94%; bends H₂O groups"}, {"frequency_cm-1": 3246, "symmetry": "E", "area_percent_of_strongest": 32, "kinetic_energy_and_motion": "H 94%; stretches O–H"}, {"frequency_cm-1": 3249, "symmetry": "A1", "area_percent_of_strongest": 13, "kinetic_energy_and_motion": "H 93%; stretches O–H"}, {"frequency_cm-1": 3251, "symmetry": "E", "area_percent_of_strongest": 39, "kinetic_energy_and_motion": "H 94%; stretches O–H"}, {"frequency_cm-1": 3375, "symmetry": "E", "area_percent_of_strongest": 71, "kinetic_energy_and_motion": "H 94%; stretches O–H"}, {"frequency_cm-1": 3377, "symmetry": "E", "area_percent_of_strongest": 43, "kinetic_energy_and_motion": "H 94%; stretches O–H"}, {"frequency_cm-1": 3392, "symmetry": "A1", "area_percent_of_strongest": 74, "kinetic_energy_and_motion": "H 95%; stretches O–H"}], "optical_modes_by_where_symmetry_allows_them": {"Raman and infrared": "14A1 + 29E", "neither Raman nor infrared": "15A2"}, "mean_electronic_permittivity": 2.62}, "structure": {"cell": {"a": 6.518, "c": 8.863}, "sites": [["K", "2b", "1/3", "2/3", 0], ["Na", "2b", "1/3", "2/3", 0.4283], ["H", "6c", 0.0232, 0.4319, 0.707], ["H", "6c", 0.0565, 0.6829, 0.6971], ["Te", "2a", 0, 0, 0.4694], ["O", "6c", 0.0049, 0.5491, 0.2648], ["O", "6c", 0.0937, 0.2888, 0.5657]], "relaxed_in": "r²SCAN", "starting_structure": "a measured one from the Crystallography Open Database"}, "ground_state": {"method": "r²SCAN", "program": "dft", "energy_above_hull_meV_per_atom": 0, "magnetic_order": "none"}, "notes_on_the_results": {"notes": ["The line at 3392 cm⁻¹ is 74% as strong as the strongest, so the calculation's error could make them change places.", "In the vibration at 758 cm⁻¹, with the largest move of an atom taken as 0.1 Å, the first-order changes of length include +0.09 Å for Te–O (1.87 Å long) and −0.04 to 0.00 Å for Na–O (2.37 to 2.48 Å long, and changing most at 2.48).", "For the three strongest lines, the sites with at least 15% of the kinetic energy are: O2 (85%) in the A1 line at 758 cm⁻¹; H1 (86%) in the A1 line at 3392 cm⁻¹; H1 (92%) in the E line at 3375 cm⁻¹. An element's sites are numbered in the structure's order.", "Polar modes are given at their transverse frequencies, with only the Raman area that is scattered within about 15 cm⁻¹ of those. Their longitudinal and oblique waves scatter at other frequencies, up to 3428 cm⁻¹, and are left out of the lines, the total and the shares.", "A separate calculation of its harmonic spectrum, by frozen waves, found no imaginary mode at its own wavevectors."]}, "run_times": {"this_property": ["r²SCAN DFPT Γ-point phonons, permittivity and Born charges with their ground state (30 atoms, 24 k-points, further k-points of its own for the field's response): 41 s on 16 vCPUs (Intel Xeon).", "r²SCAN DFPT Raman tensors and χ⁽²⁾ with their ground state (30 atoms, 18 k-points, 48-point k-mesh for the density and further k-points of its own for the field's response): 57 s on 16 vCPUs (Intel Xeon).", "Together these used 26 vCPU-minutes."]}}